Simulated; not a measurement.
{"formula": "SrZnAs2O7", "space_group": "P2_1/c", "property": "dielectric response", "method": {"name": "r²SCAN perturbation theory, at 0 K", "program": "dft", "known_error": "In our tests against measurements, in r²SCAN, electronic permittivities of main-group and closed-shell compounds were typically 4% too high (65 crystals), and static ones under 20 were 4% off (85, mostly measured at room temperature)."}, "notes": ["The indices and the reflectance, at normal incidence, hold well below the gap and above the vibrations, and the polarisability is by Clausius and Mossotti's relation. A single permittivity is a mean over directions, and the single index and the reflectance follow from the mean electronic permittivity. The principal indices are listed lowest first, and the birefringence is their spread.", "Tensors have x along a and y in the plane of a and b, and a Born tensor is that of the atom at its site's listed position, with a row for each direction of the field. An element's sites are numbered in the structure's order.", "The listed frequencies are harmonic, at Γ and transverse, with each degenerate set given once. Stability away from Γ wasn't calculated.", "The remaining notes are on the crystal's structure and ground state.", "The gap in r²SCAN is typically 20 to 30% too narrow, by our tests."], "structure": {"cell": {"a": 5.528, "b": 8.341, "c": 14.142, "beta": 111.89}, "sites": [["Sr", "4e", 0.0098, 0.17, 0.2185], ["Zn", "4e", 0.2719, 0.6437, 0.6099], ["As", "4e", 0.3417, 0.1941, 0.0142], ["As", "4e", 0.4166, 0.0233, 0.6616], ["O", "4e", 0.0979, 0.1725, 0.9009], ["O", "4e", 0.1737, 0.0463, 0.7023], ["O", "4e", 0.279, 0.0984, 0.1076], ["O", "4e", 0.3086, 0.6178, 0.7661], ["O", "4e", 0.3172, 0.1005, 0.5376], ["O", "4e", 0.3516, 0.6551, 0.4757], ["O", "4e", 0.4984, 0.1669, 0.3472]], "relaxed_in": "r²SCAN", "starting_structure": "a calculated one from the Materials Cloud three-dimensional crystals database, as copied in the data set Massive Atomic Diversity"}, "values": {"static_permittivity": 8.4, "electronic_permittivity": 3.07, "ionic_permittivity": 5.32, "refractive_index": 1.75, "principal_refractive_indices": [1.742, 1.756, 1.761], "birefringence": 0.019, "reflectance_below_the_gap": 0.075, "electronic_polarisability_Å3_per_formula_unit": 14.8, "static_permittivity_tensor": [[7.41, 0, 0.16], [0, 8.45, 0], [0.16, 0, 9.33]], "electronic_permittivity_tensor": [[3.08, 0, -0.01], [0, 3.1, 0], [-0.01, 0, 3.04]], "born_charges_e": [{"site": "Sr", "mean": 2.61, "tensor": [[2.83, 0.11, 0.03], [-0.11, 2.49, -0.04], [-0.06, 0.09, 2.53]]}, {"site": "Zn", "mean": 2.32, "tensor": [[2.26, 0.02, -0.33], [0.29, 2.44, 0.1], [0.02, 0.19, 2.28]]}, {"site": "As1", "mean": 3.51, "tensor": [[3.43, -0.11, 0.17], [0.07, 3.79, -0.28], [-0.36, 0.72, 3.31]]}, {"site": "As2", "mean": 3.44, "tensor": [[3.08, 0.02, -0.05], [-0.11, 3.74, -0.7], [0.07, 0.1, 3.51]]}, {"site": "O1", "mean": -1.7, "tensor": [[-1.9, -0.07, -0.45], [-0.18, -1.22, 0.04], [-0.53, -0.05, -1.99]]}, {"site": "O2", "mean": -1.63, "tensor": [[-2.04, 0.06, 0.36], [-0.01, -1.6, 0.11], [0.36, -0.03, -1.26]]}, {"site": "O3", "mean": -1.7, "tensor": [[-1.53, -0.18, 0.42], [-0.27, -1.89, 0.4], [0.46, 0.16, -1.68]]}, {"site": "O4", "mean": -1.76, "tensor": [[-1.7, 0.34, -0.29], [0.29, -1.67, 0.17], [-0.36, 0.26, -1.92]]}, {"site": "O5", "mean": -1.75, "tensor": [[-0.93, -0.16, 0.1], [-0.22, -2.34, 0.91], [0.19, 1.0, -1.98]]}, {"site": "O6", "mean": -1.66, "tensor": [[-2.16, -0.25, 0.08], [-0.18, -1.3, -0.08], [0.3, 0.14, -1.52]]}, {"site": "O7", "mean": -1.69, "tensor": [[-1.34, 0.12, -0.05], [0.13, -2.43, -0.17], [-0.08, -0.34, -1.28]]}], "infrared_active_frequencies_cm-1": [74, 76, 87, 97, 99, 110, 111, 123, 129, 130, 134, 142, 146, 150, 154, 164, 179, 179, 188, 200, 200, 212, 223, 241, 246, 251, 255, 265, 276, 283, 290, 295, 306, 331, 340, 357, 369, 380, 391, 401, 416, 443, 445, 446, 462, 462, 482, 569, 577, 767, 780, 821, 823, 830, 833, 846, 850, 871, 874, 879, 891, 900, 903], "permittivity_that_each_adds": [0.01, 0.03, 0.18, 0.21, 0.08, 0.01, 0.41, 0.03, 0.01, 0.01, 0.38, 0.03, 0.49, 0.02, 0.01, 0.56, 0.04, 0.16, 0.18, 0.02, 0.15, 0.09, 0.09, 0.02, 0.09, 0.01, 0.01, 0.25, 0.01, 0.04, 0.01, 0.01, 0.09, 0.04, 0.01, 0.2, 0.36, 0.02, 0.02, 0.0, 0.23, 0.01, 0.04, 0.02, 0.0, 0.0, 0.06, 0.03, 0.02, 0.08, 0.1, 0.02, 0.07, 0.02, 0.07, 0.06, 0.01, 0.01, 0.0, 0.05, 0.01, 0.0, 0.0], "other_optical_frequencies_cm-1": [53, 64, 83, 87, 89, 98, 101, 103, 108, 116, 117, 125, 129, 132, 142, 143, 146, 158, 161, 168, 185, 185, 188, 199, 220, 230, 242, 256, 259, 267, 273, 275, 292, 297, 312, 313, 352, 356, 379, 386, 392, 400, 402, 422, 430, 441, 455, 461, 471, 488, 591, 592, 766, 776, 806, 811, 825, 828, 831, 853, 867, 877, 879, 880, 891, 900], "highest_polar_longitudinal_frequency_cm-1": 929}, "ground_state": {"method": "r²SCAN", "program": "dft", "energy_above_hull_meV_per_atom": 0, "magnetic_order": "none"}, "notes_on_the_results": {"notes": ["Of the 5.32 that the ions add to the mean permittivity, 0.56 comes from the vibration at 164 cm⁻¹ (kinetic energy 49% Sr, 27% O and 15% Zn) and 0.49 from that at 146 cm⁻¹ (57% O, 17% As, 15% Zn and 12% Sr). The lowest vibration that adds 0.1 or more is at 87 cm⁻¹ (62% Sr, 15% O and 15% As), and adds 0.18. The polar vibrations' mean frequency, weighted by what each adds and taken over inverse squares, is 164 cm⁻¹.", "The lowest optical vibration's kinetic energy is 44% Sr, 26% As, 19% O and 11% Zn, and the highest one's 81% O and 19% As.", "The structure's symmetry forbids piezoelectricity."]}, "run_times": {"this_property": ["r²SCAN DFPT Γ-point phonons, permittivity and Born charges with their ground state (44 atoms, 16 k-points, further k-points of its own for the field's response): 3.9 min on 16 vCPUs (AMD EPYC)."]}}